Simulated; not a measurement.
{"formula": "La3FeAlS7", "space_group": "P6_3", "property": "a calculation that gave no result", "of": {"calculation": "a search for hops corrected in HSE06", "settings": {"ion": "Fe", "by": "vacancy", "directions": 1}}, "method": {"name": "a search for hops corrected in HSE06, for the crystal as relaxed in r²SCAN", "program": "dft"}, "notes": ["The remaining notes are on the crystal's structure and ground state.", "r²SCAN can choose the wrong magnetic order, or give one to a crystal that really has none."], "caution": "The crystal's structure or ground state is in some doubt; see the notes after the results.", "structure": {"cell": {"a": 10.193, "c": 6.088}, "sites": [["La", "6c", 0.1406, 0.3738, 0], ["Fe", "2a", 0, 0, 0.2927], ["Al", "2b", "1/3", "2/3", 0.4209], ["S", "2b", "1/3", "2/3", 0.7849], ["S", "6c", 0.0871, 0.2284, 0.5481], ["S", "6c", 0.1014, 0.5815, 0.2764]], "relaxed_in": "r²SCAN", "starting_structure": "a calculated one from the Materials Project"}, "ground_state": {"method": "r²SCAN", "program": "dft", "energy_above_hull_meV_per_atom": 0, "magnetic_order": "antiferromagnetic", "kind_of_order_is_decided_in_this_method": false}, "notes_on_the_results": {"notes": ["No barrier is given for Fe by vacancies, since in the supercell of one of the vacancy's forms, atoms over 4.5 Å from the vacancy ended with their orbitals filled otherwise than in the perfect crystal. The search ran in the learned potential PET-OMat, in a supercell of 96 atoms that repeats every 11.9 Å, with the crystal's lattice held. The vacancy is made by removing Fe²⁺, against a uniform background charge. The lattice is r²SCAN's, and HSE06's own could give another barrier. r²SCAN by the DFT code ran first, and put the saddle that seems to limit the path at 0.47 eV above one form of the vacancy, which needn't be the lowest in r²SCAN, with no correction for the cell's size. That isn't HSE06's value. In PET-OMat the perfect supercell is slightly unstable: relaxed from small random shifts, its atoms end up to 0.21 Å from their sites, and its energy falls by 1.3 meV per atom, or 0.12 eV in all. The hops are those of the distorted supercell, with one of each kind standing for the rest. As the potential relaxes it in this supercell, without DFT, the vacancy can rest in several forms. The lowest turned up only along one of the paths, and is on a single site. Another, which is 0.41 eV higher, is on a single site. Energies are counted from the vacancy's lowest form, and the potential's values, in the same supercell, are in brackets. Those values and all of the potential's other figures below come from structures that the potential relaxed and DFT didn't. The hop calculated in HSE06 is one of 3.04 Å along c, with its saddle at 0.55 eV (0.83). The potential's own energies, on structures that it relaxed and DFT didn't, give 0.83 eV in this supercell. Taken as they stand, DFT's give a path along c at 0.55 eV. That figure fails a check, so it may be far off, and doesn't count as a value. The potential's own figures are also in doubt, since the top of a hop that may decide the barrier changes from 0.83 to 0.63 eV between supercells of 96 and 288 atoms. Within one search, any second potential only recalculates the energies, with no atom moved, and its figures aren't given here.", "The remaining notes are on the crystal's structure and ground state.", "The magnetic order is undecided, since the states that were compared may fill their orbitals differently.", "A distortion to a lower symmetry strains the crystal by up to 0.6% and shifts atoms by up to 0.04 Å, which is averaged out in the structure that is given.", "Without a U, the gap in r²SCAN of a compound with moments on an open d shell can be several times too narrow."]}, "run_times": {"this_calculation": ["PBEsol+U single point, 2 runs (48 atoms, 4 k-points, spin-polarised): 58 to 67 s each on 4 vCPUs (Intel Xeon).", "PBEsol+U search for the lowest filling of the orbitals (48 atoms, 4 k-points, spin-polarised, light settings): 7.8 min on 4 vCPUs (Intel Xeon).", "HSE06 single point, 2 runs (48 atoms, 2 k-points, spin-polarised): 66 s to 2.0 min each on 16 vCPUs.", "HSE06 single point, 10 runs (95 atoms, 3 k-points, spin-polarised, charged cell): 12 to 35 min each on 32 vCPUs (Intel Xeon), summing to 3.1 h.", "r²SCAN single point (48 atoms, 2 k-points, spin-polarised): 92 s on 4 vCPUs (Intel Xeon).", "r²SCAN single point, 15 runs (95 atoms, 3 k-points, spin-polarised, charged cell): 66 s to 4.6 min each on 16 vCPUs, summing to 40 min.", "The learned potential PET-OMat, relaxations and nudged elastic bands for a vacancy's hops, then single points of the smaller cell in MACE-MPA-0 (95 atoms, at least 1 path, minima and saddles relaxed again with 287 atoms): 3.6 min on 16 vCPUs (AMD EPYC).", "The learned potential PET-OMat, finite-difference Hessian to precondition DFT's steps, 2 runs (95 atoms): 76 to 77 s each on 4 vCPUs (AMD EPYC).", "Together these used 114 vCPU-hours."]}}